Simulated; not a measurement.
{"formula": "PbBi4Te7", "space_group": "P-3m1", "property": "refractive index and optical absorption", "method": {"name": "r²SCAN+rVV10 by independent particles, moved to HSE06's gap, without excitons, local fields, phonons or spin–orbit coupling", "program": "dft", "known_error": "In our test on PbTe, whose gap spin–orbit coupling nearly closes, this method falsely made it a solar cell of 28% efficiency."}, "notes": ["Local fields would lower the index and the absorption most for light polarised perpendicular to its layers. In our tests on four layered semiconductors, that index less the one within the layers was 0.2 to 0.6 too high, so a large birefringence may be half the real one, and a small one many times too small or of the wrong sign. If p, d or f levels of Pb, Bi and Te form a band edge, spin–orbit coupling mixes them, which can brighten a weak or forbidden transition, though not one that parity forbids.", "The onsets share the error of HSE06's gap. In our tests on 56 compounds of Tl, Pb or Bi, HSE06 without spin–orbit coupling missed the measured gap by 0.5 eV on average, and was usually too wide.", "The remaining notes are on the crystal's structure and ground state.", "The ground state's two gaps alone don't show whether spin–orbit coupling has inverted the bands.", "Without spin–orbit coupling, the gap in r²SCAN+rVV10 of a compound of Pb, Bi or Po can be far wider than the real one, as it is in PbTe and Bi₂Te₃.", "With spin–orbit coupling a gap in r²SCAN+rVV10 is usually too narrow, unless the bands are inverted, so it needn't be nearer the real one than the gap without."], "caution": "Some of these results are doubtful; see the notes after them.", "values": {"refractive_index_at_long_wavelengths": 4.95, "electronic_permittivity": 24.5, "refractive_index_at_589_nm": 7.46, "refractive_index_at_589_nm_by_polarisation": {"across c": 7.18, "along c": 8.21}, "birefringence_at_long_wavelengths": 0.18, "birefringence_at_589_nm": 1.033, "abbe_number": null, "onset_of_direct_absorption_at_1_per_μm_eV": 1.11, "onset_above_band_gap_eV": 0.24, "onset_of_direct_absorption_at_10_per_μm_eV": 1.47, "direct_absorption_at_589_nm_per_μm": 82, "efficiency_of_an_ideal_solar_cell_0.5_μm_thick_by_direct_absorption_percent": 24.0}, "structure": {"cell": {"a": 4.423, "c": 24.685}, "sites": [["Pb", "1a", 0, 0, 0], ["Bi", "2d", "1/3", "2/3", 0.1616], ["Bi", "2d", "1/3", "2/3", 0.4179], ["Te", "1b", 0, 0, 0.5], ["Te", "2c", 0, 0, 0.2299], ["Te", "2d", "1/3", "2/3", 0.651], ["Te", "2d", "1/3", "2/3", 0.9207]], "relaxed_in": "r²SCAN+rVV10", "starting_structure": "a calculated one from the Materials Project"}, "ground_state": {"method": "r²SCAN+rVV10", "program": "dft", "energy_above_hull_meV_per_atom": 1, "magnetic_order": "none"}, "notes_on_the_results": {"notes": ["Spin–orbit coupling takes much of HSE06's gap, so this spectrum, which lacks it, may be far from the real one.", "Every transition is moved up by 0.16 eV, which makes the least direct gap 0.87 eV, as in HSE06. That is also its band gap.", "The transition across r²SCAN+rVV10's least direct gap, at A, is weak: its Kane energy 2|p|²/m is 0.42 eV, as a mean over polarisations (0.00 across c and 1.3 along c). The first transition at that point whose mean Kane energy is 1 eV or more lies 0.34 eV higher.", "The polarisations' onsets lie close together: their spread, from where one reaches 1 per μm to where all do, is 0.05 eV.", "Up to 8 eV, the mean ε₂, smoothed, has peaks of 68 at 2.3 eV and 5.5 at 7.3 eV.", "Light of 589 nm lies above the direct gap, so the index there is the real part of a complex one, which we haven't tested and which can change fast with the wavelength. The mean index doesn't rise from 656 nm to 486, where it is 7.53 and 4.37, so it has no Abbe number.", "Sunlight (AM1.5G) offers 52.1 mA/cm² above the band gap of 0.87 eV, of which a film 500 nm thick on a mirror, with no reflection at its front, absorbs 45.0. With only the radiative loss of a perfect absorber with that gap, a film's efficiency would be 24.0%.", "Spin–orbit coupling, which is left out, narrows the least direct gap by 0.81 eV, and may move the onsets by as much. A solar cell's efficiency could be far from this one.", "Spin–orbit coupling may invert these bands, which would make this spectrum's edge false."]}, "run_times": {"this_property": ["HSE06 single point with band energies (12 atoms, 36 k-points, bands at 3 k-points): 36 s on 16 vCPUs (AMD EPYC).", "r²SCAN+rVV10 single point with independent-particle optics, 2 runs (12 atoms, 144 k-points): 63 s (1 k-point for the optics, 21 empty bands) and 13 min (72 empty bands) on 4 vCPUs (AMD EPYC).", "Together these used 66 vCPU-minutes."]}}